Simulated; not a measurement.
{"formula": "LiAgPbI4", "space_group": "Imma", "property": "electric field gradients and quadrupole couplings", "method": {"name": "r²SCAN+rVV10", "program": "dft", "known_error": "In our tests on 74 crystals, 83 quadrupole couplings of various elements lay typically 10% from the measured ones, and within 25% four times in five, though small ones can be far off."}, "notes": ["The gradients are for atoms at rest. Vzz is the tensor's principal value of largest size. A coupling is the size of eQVzz/h, for the isotope's tabulated quadrupole moment Q (Stone, IAEA, INDC(NDS)-0833, 2021). A site's number counts its element's sites in the structure's order.", "Spin–orbit coupling is left out, which can move the gradients at and beside Pb and I. In our tests it moved some heavy elements' by next to nothing, and Bi's in Bi₂Se₃ by over half.", "We haven't compared a gradient at Pb with measurement, so the known error doesn't cover it.", "The remaining notes are on the crystal's structure and ground state.", "r²SCAN+rVV10 puts Cu's and Ag's filled d levels too high, so such a compound's gap is typically 1 to 2 eV too narrow, and can close.", "With spin–orbit coupling a gap in r²SCAN+rVV10 is usually too narrow, so it needn't be nearer the real one than the gap without."], "caution": "Some of these results are doubtful; see the notes after them.", "structure": {"cell": {"a": 8.797, "b": 9.051, "c": 12.651}, "sites": [["Li", "4c", 0.25, 0.25, 0.25], ["Ag", "4e", 0, 0.25, 0.6501], ["Pb", "4a", 0, 0, 0], ["I", "8h", 0, 0.0255, 0.2524], ["I", "8i", 0.2407, 0.25, 0.4935]], "relaxed_in": "r²SCAN+rVV10", "starting_structure": "a calculated one from the Alexandria database"}, "values": {"sites": {"Li": {"Vzz_1e21_V_per_m2": 0.035, "asymmetry": 0.25, "isotope": "7Li", "quadrupole_coupling_size_MHz": 0.034, "highest_NQR_line_MHz": 0.017}, "Ag": {"Vzz_1e21_V_per_m2": -4.47, "asymmetry": 0.64}, "Pb": {"Vzz_1e21_V_per_m2": -4.58, "asymmetry": 0.13}, "I1": {"Vzz_1e21_V_per_m2": 18.7, "asymmetry": 0.81, "Vzz_axis": "at 15° to its shortest bond (to Ag)", "isotope": "127I", "quadrupole_coupling_size_MHz": 311, "highest_NQR_line_MHz": 84.9}, "I2": {"Vzz_1e21_V_per_m2": 15.2, "asymmetry": 0.71, "Vzz_axis": "at 20° to its shortest bond (to Ag)", "isotope": "127I", "quadrupole_coupling_size_MHz": 253, "highest_NQR_line_MHz": 70.3}}}, "ground_state": {"method": "r²SCAN+rVV10", "program": "dft", "energy_above_hull_meV_per_atom": 21, "magnetic_order": "none"}, "notes_on_the_results": {"notes": ["By Löwdin's projections, I1's p orbital along the axis of Vzz holds 1.76 electrons, and the two across it 1.86 each on average; I2's p orbital along the axis of Vzz holds 1.74 electrons, and the two across it 1.82 each on average. These counts move charge from anions to cations, so they compare only between sites with like neighbours, and to about 0.03 electron. In our tests an imbalance of under 0.2 electron followed the gradient poorly.", "Where the asymmetry is near 1, Vzz's sign and axis say little."]}, "run_times": {"this_property": ["r²SCAN+rVV10 single point with electric field gradients (14 atoms, 72 k-points): 46 s on 4 vCPUs (Intel Xeon).", "r²SCAN+rVV10 single point (14 atoms, 72 k-points): 61 s on 4 vCPUs (Intel Xeon).", "Together these used 7.1 vCPU-minutes."]}}